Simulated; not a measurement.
{"material": "HfO2 with Sn on 6.25% of the cation sites, as a (001) film at -2% biaxial strain", "series": ["HfO2 with 2 X on cation sites, in a cell of 32 formula units, as a (001) film at -2% strain: the element X changes", "Fluorite oxides with 2 Sn on cation sites, in a cell of 32 formula units, as a (001) film at -2% strain: the host changes", "HfO2 with 2 Sn on cation sites, in a cell of 32 formula units, as a (001) film: the strain changes"], "method": "Plane-wave PAW DFT in our DFT code, with static nuclei, in a neutral periodic cell of 32 formula units, Hf30Sn2O64. Structures were searched with the learned potential PET-MAD, which also proposed the steps, and relaxed on r²SCAN+rVV10's forces at the k-point (¼, ¼, ¼). Values in r²SCAN, PBEsol and LDA are each relaxed again in that functional, on its own lattice, and HSE06's are single points on the r²SCAN+rVV10 structures. Energies, gaps and charges are taken on four k-points that include Γ, after a search for lower electronic states, which also tries spin in the main method, and in the others if the gap is narrow. A gap is between the last filled and the first empty level there, a defect's included. The smooth cutoff is centred at 570 eV, or 510 eV in HSE06. The film is a bulk cell with no surfaces, whose plane is held at this strain from the same composition's stress-free polar phase (positive is tensile). It can stretch and shear out of that plane. The polar phase's long axis is a, its polar and spacer layers alternate along b, and its polar axis is c. Space groups are those of the pure oxides. The starting state was tested for a plateau by relaxing its atoms further, towards 0.001 eV/Å, and then its cell if they moved, and any fall of over 0.5 meV per formula unit was kept. The reversed states and any minimum on a route weren't tested so. The cations are in one fixed quasi-random arrangement. Coordinations are Hoppe's effective ones, with their weighted bond lengths. The dopants' and vacancies' sites aren't searched again in the reversed state, so it can differ in energy. Uniform reversal is a climbing elastic band on which the rows of anions along c are held in step, as is the ions' net shift along a and b. The atoms are otherwise free. A barrier is its top over the starting state. That top wasn't tested for a second unstable direction, so a lower way may lie beside it. The polarisation is half the charge that a reversal moves along c, by Berry phases. Those phases, and the images' and the reversed state's energies, are at (¼, ¼, ¼). The steepest slope is the field along c at which the band's own path would run downhill throughout. Nothing is relaxed in a field, so it only estimates the intrinsic coercive field. Real films switch by nuclei and moving walls, at lower fields. The free path holds no atoms, and its barrier depends on the cell's size. It was searched with PET-MAD, on which its way between the saddles rests. The other methods have only the saddle that is highest in the main one.", "known_errors": ["The checks against measurements give mean differences, for r²SCAN+rVV10 unless another method is named. Our marks were set beforehand. A value's is in brackets, and changes between compositions or stresses have to be within 50% of their size, with 80% going the right way.", "The polarisation by the tetragonal route, against spontaneous ones inferred from Y-doped HfO2 films: 12% off on 3 values (mark 20%). This met our marks.", "That polarisation, against √3 times the remanent one of (111) HfO2 films with Ce, Y or Zr: 2.1 times as large on 5 values (mark 20%); the changes are 46% off; 2 of 2 go the right way. This missed our marks. A remanent value counts only the part of a film that is polar and switches.", "The steepest slope of a uniform reversal's energy against its polarisation, on the route where it's least, against the coercive fields along c of (111) HfO2 films with Ce, Y or Zr: 7.7 times as large on 5 values (mark 50%). This missed our marks. Films switch by nuclei and moving walls.", "Barriers have no measured values. Other dopants weren't checked, nor the effects of vacancies or strain.", "VASP's r²SCAN+rVV10 differs by 4% on 22 barriers (of 74 meV per formula unit on average).", "In undoped crystals, on 24 barriers (of 106 meV per formula unit on average), the differences from the RPA are 5% for r²SCAN+rVV10, 7% for r²SCAN, 5% for PBEsol, 9% for LDA and 12% for HSE06.", "The free path is searched twice, the second time harder, and the lower sound one is kept. ", "Our DFT code warns that the Berry phases' mesh is coarse, but 2×2×4 k-points changed 15 polarisations by 0.3% at most.", "Another quasi-random arrangement of the dopants changed 48 uniform barriers by 11% on average, and 37 meV per formula unit at most."], "doubts": ["Some of these results are doubtful; see the notes after them."], "starting_state": {"r²SCAN+rVV10": {"a_b_c_A": [5.13, 4.915, 5.111], "angles_deg": [90.2, 90.0, 90.0], "volume_per_cation_site_A3": 32.22, "by_element": {"Sn": {"coordination": 6.7, "bond_A": 2.105, "bader_charge_e": 2.62}, "Hf": {"coordination": 6.8, "bond_A": 2.116, "bader_charge_e": 2.73}, "O": {"coordination": 3.4, "bond_A": 2.113, "bader_charge_e": -1.36}}, "mean_anion_shifts_from_fluorite_A": {"tetragonal_along_a": 0.34, "polar_along_c": 0.297, "antipolar_along_c": 0.303}, "mean_stress_in_the_plane_GPa": -10.4}, "gap_eV": {"r²SCAN+rVV10": 4.62, "HSE06": 5.73}}, "uniform_reversal": {"by the tetragonal structure": {"motion": "The threefold oxygens go back through their fluorite sites, and the same layers end polar.", "barrier_meV_per_formula_unit": {"r²SCAN+rVV10": 89.2, "r²SCAN": 89.5, "PBEsol": 79.3, "LDA": 77.3, "HSE06": 79.3}, "polarisation_uC_per_cm2": {"r²SCAN+rVV10": 59.3, "r²SCAN": 57.4, "PBEsol": 59.3, "LDA": 61.2}, "steepest_slope_as_a_field_there_and_back_MV_per_cm": {"r²SCAN+rVV10": [19.6, 21.4], "r²SCAN": [18.5, 21.6], "PBEsol": [18.3, 19.2], "LDA": [19.2, 19.7]}, "reversed_state's_energy_meV_per_formula_unit": {"r²SCAN+rVV10": 0.5, "r²SCAN": 0.6, "PBEsol": 0.6, "LDA": 0.6}, "r²SCAN+rVV10": {"tetragonal_minimum": "yes", "anions'_mean_travel_against_the_cations_A": 0.594, "effective_charge_of_an_anion_over_that_travel_e": -2.01, "images": {"charge_switched_uC_per_cm2": [0.0, 7.2, 14.6, 23.1, 35.8, 44.0, 59.3, 73.7, 83.8, 95.3, 103.8, 111.2, 118.6], "energy_meV_per_formula_unit": [0.0, 11.3, 38.1, 68.4, 85.6, 82.6, 76.5, 83.3, 89.3, 74.9, 43.1, 13.2, 0.5], "largest_force_left_eV_per_A": 0.03}}, "top": {"r²SCAN+rVV10": {"a_b_c_A": [5.13, 4.915, 5.114], "angles_deg": [89.8, 90.0, 90.0], "volume_per_cation_site_A3": 32.24, "by_element": {"Sn": {"coordination": 5.7, "bond_A": 2.06, "bader_charge_e": 2.61}, "Hf": {"coordination": 6.6, "bond_A": 2.115, "bader_charge_e": 2.73}, "O": {"coordination": 3.3, "bond_A": 2.111, "bader_charge_e": -1.36}}, "mean_anion_shifts_from_fluorite_A": {"tetragonal_along_a": 0.274, "polar_along_c": -0.112, "antipolar_along_c": -0.072}, "mean_stress_in_the_plane_GPa": -11.2}, "gap_eV": {"r²SCAN+rVV10": 4.78, "HSE06": 5.91}}}, "with the layers changing roles": {"motion": "The spacer layers turn polar as the polar ones turn into spacers. Halfway is the Pbcn structure, or the tetragonal one where the antipolar shift vanishes.", "barrier_meV_per_formula_unit": {"r²SCAN+rVV10": 90.3, "r²SCAN": 89.2, "PBEsol": 81.2, "LDA": 79.0, "HSE06": 81.1}, "polarisation_uC_per_cm2": {"r²SCAN+rVV10": 59.3, "r²SCAN": 57.4, "PBEsol": 59.3, "LDA": 61.2}, "steepest_slope_as_a_field_there_and_back_MV_per_cm": {"r²SCAN+rVV10": [20.4, 20.5], "r²SCAN": [20.2, 20.1], "PBEsol": [19.5, 19.5], "LDA": [19.5, 19.5]}, "reversed_state's_energy_meV_per_formula_unit": {"r²SCAN+rVV10": 0.0, "r²SCAN": 0.0, "PBEsol": 0.0, "LDA": 0.0}, "antipolar_shift_near_halfway_A": {"r²SCAN+rVV10": 0.02, "r²SCAN": 0.01, "PBEsol": 0.01, "LDA": 0.01}, "r²SCAN+rVV10": {"anions'_mean_travel_against_the_cations_A": 0.594, "effective_charge_of_an_anion_over_that_travel_e": -2.01, "images": {"charge_switched_uC_per_cm2": [0.0, 8.4, 15.6, 24.4, 36.9, 48.3, 62.9, 73.4, 81.7, 93.8, 103.0, 110.3, 118.5], "energy_meV_per_formula_unit": [0.0, 15.1, 43.1, 75.0, 90.2, 86.1, 83.4, 87.5, 90.2, 75.6, 43.5, 14.5, 0.0], "largest_force_left_eV_per_A": 0.03}}, "top": {"r²SCAN+rVV10": {"a_b_c_A": [5.13, 4.915, 5.112], "angles_deg": [90.3, 90.0, 90.0], "volume_per_cation_site_A3": 32.22, "by_element": {"Sn": {"coordination": 6.1, "bond_A": 2.078, "bader_charge_e": 2.62}, "Hf": {"coordination": 6.5, "bond_A": 2.115, "bader_charge_e": 2.73}, "O": {"coordination": 3.3, "bond_A": 2.112, "bader_charge_e": -1.36}}, "mean_anion_shifts_from_fluorite_A": {"tetragonal_along_a": 0.273, "polar_along_c": 0.102, "antipolar_along_c": 0.074}, "mean_stress_in_the_plane_GPa": -11.3}, "gap_eV": {"r²SCAN+rVV10": 4.61, "HSE06": 5.73}}}, "across the cation planes": {"motion": "The threefold oxygens go on through a plane of cations, by the Pbcm structure. That moves charge the opposite way to the other two routes.", "barrier_meV_per_formula_unit": {"r²SCAN+rVV10": 143.8, "r²SCAN": 156.0, "PBEsol": 143.1, "LDA": 141.1, "HSE06": 163.2}, "polarisation_uC_per_cm2": {"r²SCAN+rVV10": 67.8, "r²SCAN": 68.9, "PBEsol": 67.8, "LDA": 68.1}, "steepest_slope_as_a_field_there_and_back_MV_per_cm": {"r²SCAN+rVV10": [21.2, 20.9], "r²SCAN": [21.7, 21.7], "PBEsol": [21.5, 21.4], "LDA": [22.6, 22.2]}, "reversed_state's_energy_meV_per_formula_unit": {"r²SCAN+rVV10": 0.2, "r²SCAN": 0.2, "PBEsol": 0.2, "LDA": 0.2}, "r²SCAN+rVV10": {"anions'_mean_travel_against_the_cations_A": 0.684, "effective_charge_of_an_anion_over_that_travel_e": -1.99, "images": {"charge_switched_uC_per_cm2": [0.0, 7.9, 19.3, 33.6, 53.9, 66.3, 81.0, 100.1, 115.2, 127.7, 135.6], "energy_meV_per_formula_unit": [0.0, 10.9, 49.9, 108.3, 144.1, 133.2, 143.6, 113.8, 54.2, 11.2, 0.2], "largest_force_left_eV_per_A": 0.05}}, "top": {"r²SCAN+rVV10": {"a_b_c_A": [5.13, 4.915, 5.071], "volume_per_cation_site_A3": 31.97, "by_element": {"Sn": {"coordination": 6.2, "bond_A": 2.088, "bader_charge_e": 2.6}, "Hf": {"coordination": 6.4, "bond_A": 2.112, "bader_charge_e": 2.72}, "O": {"coordination": 3.2, "bond_A": 2.101, "bader_charge_e": -1.35}}, "mean_anion_shifts_from_fluorite_A": {"tetragonal_along_a": 0.39, "polar_along_c": 0.568, "antipolar_along_c": 0.578}, "mean_stress_in_the_plane_GPa": -5.8}, "gap_eV": {"r²SCAN+rVV10": 4.41, "HSE06": 5.51}}}}, "easiest_uniform_route": {"r²SCAN+rVV10": "by the tetragonal structure or with the layers changing roles (within 2 meV)", "r²SCAN": "with the layers changing roles or by the tetragonal structure (within 2 meV)", "PBEsol": "by the tetragonal structure or with the layers changing roles (within 2 meV)", "LDA": "by the tetragonal structure or with the layers changing roles (within 2 meV)", "HSE06": "by the tetragonal structure or with the layers changing roles (within 2 meV)"}, "lowest_free_path_found": {"search": "PET-MAD relaxed 14 paths, towards 3 reversed states. The one that was kept, by its r²SCAN+rVV10 top, began as the route across the cation planes, taken by single rows of oxygen. It has 6 high summits in PET-MAD, of which r²SCAN+rVV10 refined 1.", "barrier_meV_per_formula_unit": {"r²SCAN+rVV10": 33.7, "r²SCAN": 33.5, "PBEsol": 31.2, "LDA": 34.3, "HSE06": 35.6}, "PET-MAD": {"deepest_well_on_the_way_under_both_polar_states_meV_per_formula_unit": 51}, "r²SCAN+rVV10": {"barrier_eV_per_cell": 1.08, "barrier_over_the_lowest_uniform_one": 0.38, "rows_of_oxygen_at_the_top": {"under a fifth of the way": 0, "on their way": 4, "over four fifths of the way": 4}}, "top": {"r²SCAN+rVV10": {"a_b_c_A": [5.13, 4.915, 5.134], "angles_deg": [92.4, 90.0, 90.0], "volume_per_cation_site_A3": 32.34, "by_element": {"Sn": {"coordination": 6.6, "bond_A": 2.104, "bader_charge_e": 2.62}, "Hf": {"coordination": 6.7, "bond_A": 2.111, "bader_charge_e": 2.72}, "O": {"coordination": 3.4, "bond_A": 2.107, "bader_charge_e": -1.36}}, "mean_anion_shifts_from_fluorite_A": {"tetragonal_along_a": 0.314, "polar_along_c": 0.86, "antipolar_along_c": 0.85}, "mean_stress_in_the_plane_GPa": -9.4}, "gap_eV": {"r²SCAN+rVV10": 4.65, "HSE06": 5.77}}}, "changes": {"from": "HfO2 with Sn on 6.25% of the cation sites, as a (001) film at 0% biaxial strain", "the barrier to uniform reversal by the tetragonal structure, in meV per formula unit": {"r²SCAN+rVV10": 5.0, "r²SCAN": 8.5, "PBEsol": 1.0, "LDA": -3.9, "HSE06": 3.6, "methods_agree_on_the_sign": "no"}, "the barrier to uniform reversal with the layers changing roles, in meV per formula unit": {"r²SCAN+rVV10": 7.7, "r²SCAN": 9.1, "PBEsol": 5.0, "LDA": 2.0, "HSE06": 5.4, "methods_agree_on_the_sign": "too close to tell"}, "the barrier to uniform reversal across the cation planes, in meV per formula unit": {"r²SCAN+rVV10": -24.4, "r²SCAN": -26.9, "PBEsol": -27.2, "LDA": -25.0, "HSE06": -36.0, "methods_agree_on_the_sign": "yes"}, "the barrier on the lowest free path found, in meV per formula unit": {"r²SCAN+rVV10": -6.2, "r²SCAN": -7.3, "PBEsol": -5.3, "LDA": -4.1, "HSE06": -7.3, "methods_agree_on_the_sign": "yes"}, "the polarisation that reverses by the tetragonal structure, in μC/cm²": {"r²SCAN+rVV10": 6.7, "r²SCAN": 7.3, "PBEsol": 6.5, "LDA": 5.6, "methods_agree_on_the_sign": "yes"}, "the polarisation that reverses across the cation planes, in μC/cm²": {"r²SCAN+rVV10": -1.7, "r²SCAN": -2.4, "PBEsol": -1.4, "LDA": -0.5, "methods_agree_on_the_sign": "yes"}}, "r²SCAN+rVV10_structure_at_the_top_by_the_tetragonal_structure": {"cell_A": [[10.26, 0.0, 0.0], [0.0, 9.83, 0.0], [-0.001, 0.044, 10.229]], "fractional_positions": {"Sn": "0.9942 0.0010 0.0298; 0.2568 0.5027 0.2775", "Hf": "0.9968 0.0022 0.5260; 0.0041 0.2475 0.2751; 0.0051 0.2453 0.7763; 0.9919 0.5018 0.0280; 0.9936 0.5027 0.5263; 0.0027 0.7498 0.2777; 0.0069 0.7481 0.7783; 0.2578 0.0030 0.2774; 0.2568 0.0005 0.7760; 0.2439 0.2469 0.0282; 0.2451 0.2499 0.5269; 0.2536 0.5004 0.7770; 0.2467 0.7447 0.0253; 0.2433 0.7471 0.5256; 0.4920 0.0038 0.0266; 0.4930 0.0026 0.5265; 0.5047 0.2492 0.2775; 0.5039 0.2489 0.7766; 0.4960 0.5029 0.0246; 0.4960 0.5019 0.5272; 0.5070 0.7467 0.2750; 0.5068 0.7463 0.7749; 0.7532 0.0024 0.2768; 0.7550 0.0035 0.7754; 0.7423 0.2466 0.0250; 0.7447 0.2470 0.5256; 0.7562 0.5029 0.2776; 0.7585 0.5034 0.7771; 0.7451 0.7493 0.0271; 0.7458 0.7495 0.5280", "O": "0.1454 0.1163 0.1530; 0.1045 0.1229 0.4021; 0.1463 0.1191 0.6518; 0.1023 0.1109 0.9029; 0.0885 0.3570 0.1257; 0.1545 0.3679 0.3808; 0.0934 0.3638 0.6318; 0.1584 0.3557 0.8785; 0.1472 0.6138 0.1528; 0.1020 0.6237 0.4032; 0.1460 0.6179 0.6503; 0.1052 0.6132 0.9009; 0.0931 0.8582 0.1277; 0.1547 0.8682 0.3833; 0.0940 0.8635 0.6327; 0.1632 0.8548 0.8759; 0.3953 0.1356 0.1480; 0.3543 0.1327 0.3990; 0.3957 0.1339 0.6478; 0.3525 0.1314 0.8985; 0.3414 0.3880 0.1401; 0.4043 0.3834 0.3911; 0.3452 0.3855 0.6395; 0.4048 0.3828 0.8907; 0.3990 0.6387 0.1384; 0.3536 0.6348 0.3902; 0.3963 0.6363 0.6403; 0.3559 0.6326 0.8908; 0.3408 0.8897 0.1311; 0.4081 0.8863 0.3821; 0.3427 0.8882 0.6309; 0.4109 0.8867 0.8820; 0.6444 0.1180 0.1494; 0.6042 0.1173 0.3990; 0.6451 0.1175 0.6485; 0.6030 0.1182 0.8993; 0.5909 0.3629 0.1320; 0.6556 0.3637 0.3825; 0.5935 0.3625 0.6324; 0.6560 0.3653 0.8824; 0.6468 0.6182 0.1500; 0.6041 0.6172 0.3996; 0.6464 0.6177 0.6500; 0.6063 0.6185 0.8996; 0.5936 0.8649 0.1314; 0.6567 0.8621 0.3823; 0.5941 0.8639 0.6316; 0.6598 0.8624 0.8808; 0.8943 0.1322 0.1417; 0.8537 0.1352 0.3913; 0.8960 0.1337 0.6415; 0.8514 0.1394 0.8892; 0.8401 0.3850 0.1342; 0.9066 0.3872 0.3835; 0.8422 0.3864 0.6333; 0.9091 0.3894 0.8816; 0.8963 0.6307 0.1508; 0.8532 0.6332 0.3995; 0.8967 0.6320 0.6500; 0.8556 0.6351 0.8996; 0.8453 0.8817 0.1426; 0.9043 0.8854 0.3906; 0.8461 0.8835 0.6411; 0.9089 0.8880 0.8911"}}, "notes_on_the_results": {"doubts": ["In PET-MAD the free path passes through a structure 51 meV per formula unit below both polar states. The barrier that is given counts from the start, and the climb out of that structure is larger."]}, "run_times": ["tighter r²SCAN+rVV10 relaxations of the phases in our DFT code, 7 runs (96 atoms): 59 to 194 s each on 8 vCPUs (AMD EPYC 9755, Intel Xeon).", "one route's r²SCAN+rVV10 relaxations and elastic bands in our DFT code, with starts and steps from PET-MAD, 3 runs (96 atoms): 824 to 1,582 s each on 8 vCPUs (AMD EPYC 9755).", "a search for paths with PET-MAD, and its r²SCAN+rVV10 saddles in our DFT code, 2 runs (96 atoms): 835 to 1,636 s each on 16 vCPUs (AMD EPYC 9755).", "r²SCAN+rVV10 single points in our DFT code, with a search for lower electronic states and Bader charges (96 atoms): 2,237 s on 8 vCPUs (AMD EPYC 9755).", "the phases, bands and saddle relaxed again in r²SCAN, in our DFT code, with steps from PET-MAD (96 atoms): 2,828 s on 8 vCPUs (AMD EPYC 9755).", "tighter r²SCAN relaxations of the phases in our DFT code (96 atoms): 551 s on 8 vCPUs (AMD EPYC 9755).", "r²SCAN single points in our DFT code, with a search for lower electronic states (96 atoms): 1,470 s on 8 vCPUs (AMD EPYC 9755).", "the phases, bands and saddle relaxed again in PBEsol, in our DFT code, with steps from PET-MAD (96 atoms): 1,641 s on 8 vCPUs (AMD EPYC 9755).", "tighter PBEsol relaxations of the phases in our DFT code (96 atoms): 317 s on 8 vCPUs (AMD EPYC 9755).", "PBEsol single points in our DFT code, with a search for lower electronic states (96 atoms): 397 s on 8 vCPUs (AMD EPYC 9755).", "the phases, bands and saddle relaxed again in LDA, in our DFT code, with steps from PET-MAD (96 atoms): 2,154 s on 8 vCPUs (AMD EPYC 9755).", "tighter LDA relaxations of the phases in our DFT code (96 atoms): 378 s on 8 vCPUs (AMD EPYC 9755).", "LDA single points in our DFT code, with a search for lower electronic states (96 atoms): 260 s on 8 vCPUs (AMD EPYC 9755).", "HSE06 single points in our DFT code, with a search for lower electronic states (96 atoms): 89 s on one H100.", "r²SCAN+rVV10 single points in our DFT code, with a search for lower electronic states and Berry phases (96 atoms): 2,564 s on 8 vCPUs (AMD EPYC 9755).", "r²SCAN single points in our DFT code, with a search for lower electronic states and Berry phases (96 atoms): 2,868 s on 8 vCPUs (AMD EPYC 9755).", "PBEsol single points in our DFT code, with a search for lower electronic states and Berry phases (96 atoms): 852 s on 8 vCPUs (AMD EPYC 9755).", "LDA single points in our DFT code, with a search for lower electronic states and Berry phases (96 atoms): 808 s on 8 vCPUs (AMD EPYC 9755)."]}